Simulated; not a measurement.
{"property": "capture of carriers at a defect's level", "host": "monoclinic HfO₂", "formula": "HfO2", "space_group": "P2_1/c", "defect": "an interstitial H next to an interstitial H", "symbol": "H_i–H_i", "level": "(0/-1)", "series": ["Capture at the levels of H_i–H_i in monoclinic HfO₂", "Capture at the (0/-1) level of H_i in monoclinic HfO₂, alone and with a neighbouring defect"], "method": "Every value is calculated by DFT, and not measured, in our plane-wave PAW DFT code. Each is under its method's name: the screened hybrid HSE06; DD-r²SCAN, which is r²SCAN with a share of 1/ε∞ = 0.22 of unscreened exact exchange; the middle-range hybrid HISS; or plain r²SCAN, whose gap is too narrow. The cell has 144 sites, on r²SCAN's lattice, with one mean-value k-point and smooth cutoffs centred on 510 eV (HSE06 and HISS) and 540 eV (DD-r²SCAN and r²SCAN). Each charge's start came from a search of many sites, shapes and spins in r²SCAN and HSE06, on an earlier build. HSE06 relaxed those starts. To find two states that a downhill path joins, one charge's structure is then given the other charge and relaxed. Each method relaxed both states at those spins, and followed each along the line through the minima, with closed shells kept unpolarised. Lower electronic states were searched for at both minima's structures, and not at the other points. The points take a looser SCF tolerance than the default, which moved a test's energy by under 0.2 meV. Where the carrier leaves its orbital on the defect, the difference of the two curves is extended as a straight line. Levels have Kumagai and Oba's correction (Phys. Rev. B 89, 195205), and count from that method's own band edges. The ions beyond the cell are added, as a second vibration that a point charge displaces, to the relaxation energies, Huang–Rhys factors, light, barriers and cross-sections. Cross-sections follow Alkauskas, Yan and Van de Walle (Phys. Rev. B 90, 075202), on each method's anharmonic curves. All take HSE06's electron–phonon coupling with the bands within 26 meV of the edge, uncorrected for the cell's charge, and a point charge's Sommerfeld factor at HSE06's harmonic mean mass. That analysis is by our own code. There is no spin–orbit coupling, dispersion term, vibrational entropy or narrowing of the gap by vibrations.", "lab_check": {"result": "This kind missed most of the marks that were set before it was compared with measurements. Only its levels passed. The figures are HSE06's, mostly for Si, Ge and GaN, and no gate oxide or silicon nitride was checked.", "levels": "Passed in HSE06 and DD-r²SCAN, and missed in the other two. 55 of 57 were found, and missed by 0.13 eV on average (10% of the gap), and by up to 0.67. DD-r²SCAN's missed by 0.13, HISS's by 0.18 and r²SCAN's by 0.28. Differences within a host missed by 0.14 eV, which is 90% of their mean size, though those over 0.2 eV had the right sign in 93% of pairs. The only three in oxides (Ga₂O₃ and ZnO) were all about 0.4 eV too shallow (34 to 71% of their depth). HSE06's gaps of GaN and AlN are 8% too narrow, and the other hybrids' 5 to 16% too wide. Oxides' gaps may be further off.", "relaxation_energies": "Missed. 20 were too large by 0.17 eV on average (53% of the measured mean), as an offset and not a factor, and the other hybrids' were larger still. In GaN about 0.07 eV of that comes from how the measured ones are defined. Changes within a host were good to 28%, and those over 0.1 eV had the right sign in 96% of pairs. Ten phonon energies were 37% too low, largely as they leave out the ions beyond the cell.", "light": "Missed. All 16 energies were too low, by 0.45 eV on average (17%; DD-r²SCAN's missed by 12% and HISS's by 11%) and by up to 1.3 in ZnO, though changes over 0.2 eV within a host all had the right sign. Ten widths in GaN were within 11% on average, but their order was unreliable.", "cross_sections": "Missed badly. 30 of 44 got a value. The 16 that release under three times their relaxation energy were off by a median factor of 10, and by up to 10⁵. The other 14 were off by a median factor of about 6,000, and by up to 10¹⁰ or more, nearly all too low, as were all 7 at attractive centres.", "barriers": "Missed. The cross-sections' own had a value for only 11, which missed by 0.02 eV on average, or as much as their size. Of the 16 classical barriers on the curves, 8 were under 0.1 eV, and the rest were 0.12 to 2.3 eV. So a high barrier or a small cross-section here doesn't show that the real capture is slow."}, "known_error": "A random sample, of 69 levels of 25 defects, was repeated in HSE06 in a cell about twice as large, at one k-point. In gaps over 2 eV the levels moved by 0.3% of the gap on average, the relaxation energies by 1.5% of their mean and the barriers by 5% of theirs. In narrower gaps those were 1.3%, 7% and 27%, the last mostly in a few cases. Cross-sections typically moved under twofold, but at worst by over 10⁵ (in Ge). By the later, fuller set of those repeats, about one in nine distances between the minima, and one in seven Huang–Rhys factors, moved by 10% or more. Searching 26 crossings in all coordinates changed their barriers by about 20% of their mean, and lowered 5 by over 0.1 eV. In a small cell, VASP's HSE06 repeated 172 sums of the two relaxation energies to 0.3% of their mean in the wider gaps, and to 0.5% in the narrower. In one more it ended in another electronic state, and was 55% higher. A barrier that rests on an extended curve is rough. Searching 61 defects again, with three times the random moves, found a lower state at 7 of their 183 stable charges (4%).", "definitions": "Q is the mass-weighted distance along the straight line from the higher charge's minimum (x = 0) to the lower's (x = 1). A charge's relaxation energy is its energy at the other's structure above its own minimum. Its phonon energy is from the cell's curvature along Q about that minimum, and its Huang–Rhys factor counts the phonons in its relaxation. A barrier on the curves is the least classical energy at which the two states meet, with the carrier at its band's edge. Tunnelling or a crossing off the line can make a real activation energy far lower, and a repulsive centre's field adds to it. Marcus's is (released − λ)²/4λ, for the mean relaxation energy λ, where the two are within twofold. A capture is inverted if it releases more than the final charge's relaxation energy. Light's energies are vertical ones, between the level and that band's edge. They're given where they lie in the gap and both charges keep the carrier on the defect, and don't show that it glows. A width is at half height, for a Gaussian. It takes one vibration along the line for all those in the cell, and so is narrower than they would give wherever soft and stiff ones both take part. A cross-section is for direct capture by many phonons alone, into one final structure, and is the coefficient over √(3kT/m), with the density-of-states mass. It leaves out capture through excited or hydrogen-like states, other vibrations, Auger capture and light, so a real one can be far larger. The carrier is taken to be in its band, though many oxides trap holes by themselves. A host's atom between the sites, with an empty site beside it, has sometimes just swung aside by about 1 Å, with its bonds whole. A small v is a vacancy.", "notes_with_values_in_HSE06_unless_they_name_another_method": ["In this host HSE06 traps a hole with no defect, about 0.11 eV from its band's edge. So a defect binds one only by as much as its level is deeper than that.", "Some of these results are doubtful; see the notes after them."], "band_gap_eV": {"HSE06": 5.72, "DD-r²SCAN": 6.58, "HISS": 6.58, "r²SCAN": 4.59}, "level_above_valence_band_eV": {"HSE06": 5.56, "DD-r²SCAN": 6.04, "HISS": 6.33, "r²SCAN": 4.67}, "distance_between_the_minima_u½Å": {"HSE06": 2.28, "DD-r²SCAN": 2.31, "HISS": 2.31, "r²SCAN": 2.23}, "longest_move_of_an_atom_Å": {"HSE06": 0.93, "DD-r²SCAN": 0.91, "HISS": 0.92, "r²SCAN": 0.91}, "part_of_each_relaxation_energy_from_ions_beyond_the_cell_eV": 0.28, "states": [{"charge": 0, "net_spin_μB": 0, "structure_in_HSE06": "One H lies between the sites, with 1 H at 0.74 Å, 3 O at 1.91 to 2.21 Å and 1 Hf at 2.09 Å. One H lies between the sites, with 1 H at 0.74 Å, 2 O at 1.87 to 1.99 Å and 1 Hf at 2.03 Å. Those two atoms are 0.74 Å apart.", "relaxation_energy_eV": {"HSE06": 1.54, "DD-r²SCAN": 1.66, "HISS": 1.71, "r²SCAN": 1.43}, "phonon_energy_meV": {"HSE06": 90, "DD-r²SCAN": 83, "HISS": 85, "r²SCAN": 90}, "Huang_Rhys_factor": {"HSE06": 17.0, "DD-r²SCAN": 20.0, "HISS": 20.0, "r²SCAN": 16.0}}, {"charge": -1, "net_spin_μB": 1, "structure_in_HSE06": "One H lies between the sites, with 1 H at 0.84 Å, 1 Hf at 2.04 Å and 5 O at 2.11 to 2.37 Å. One H lies between the sites, with 1 H at 0.84 Å, 1 Hf at 2.04 Å and 5 O at 2.11 to 2.37 Å. Those two atoms are 0.84 Å apart.", "relaxation_is_a_rough_one_from_an_extended_curve_in": "HSE06, DD-r²SCAN, HISS and r²SCAN", "relaxation_energy_eV": {"HSE06": 1.13, "DD-r²SCAN": 1.06, "HISS": 1.03, "r²SCAN": 1.2}, "phonon_energy_meV": {"HSE06": 70, "DD-r²SCAN": 67, "HISS": 68, "r²SCAN": 70}, "Huang_Rhys_factor": {"HSE06": 15.0, "DD-r²SCAN": 15.0, "HISS": 14.0, "r²SCAN": 16.0}}], "electron_capture": {"reaction": "H_i–H_i(0) + e⁻ → H_i–H_i(-1)", "centre": "neutral", "energy_released_eV": {"HSE06": 0.16, "DD-r²SCAN": 0.54, "HISS": 0.25, "r²SCAN": -0.08}, "barrier_rests_on_an_extended_curve_in": "HSE06, DD-r²SCAN and HISS", "barrier_on_the_curves_eV": {"DD-r²SCAN": "0.2 to 0.3, by where the extension begins"}, "Marcus's_barrier_eV": {"HSE06": 0.26, "DD-r²SCAN": 0.12, "HISS": 0.23, "r²SCAN": 0.37}, "absorbed_light_that_frees_the_carrier_eV": {"HSE06": 1.7, "DD-r²SCAN": 2.2, "HISS": 1.96, "r²SCAN": 1.35}, "direct_multiphonon_cross_section_at_300_K_cm²": {"HSE06": 6.5e-22, "HISS": 4.4e-20, "r²SCAN": 7e-24}, "its_range_among_the_hybrids_in_decades": 1.8, "in_HSE06": {"coupling_eV_per_u½Å": 0.12, "coupling_taken_at": "H_i–H_i(-1)", "Sommerfeld_factor_at_300_K": 1.0, "coefficient_at_300_K_cm³_per_s": 6.1e-15, "cross_section_cm²": {"150 K": "under 1e-24", "450 K": 2.9e-19}, "its_activation_energy_near_300_K_eV": 0.46}}, "hole_capture": {"reaction": "H_i–H_i(-1) + h⁺ → H_i–H_i(0)", "centre": "attractive", "energy_released_eV": {"HSE06": 5.56, "DD-r²SCAN": 6.04, "HISS": 6.33, "r²SCAN": 4.67}, "barrier_rests_on_an_extended_curve_in": "HSE06, DD-r²SCAN, HISS and r²SCAN", "barrier_on_the_curves_eV": {"HSE06": "over 2.5", "DD-r²SCAN": "over 2.5", "HISS": "over 2.5"}, "Marcus's_barrier_eV": {"HSE06": "over 2.5", "DD-r²SCAN": "over 2.5", "HISS": "over 2.5", "r²SCAN": 2.14}, "emitted_light_eV": {"HSE06": 4.02, "DD-r²SCAN": 4.38, "HISS": 4.62, "r²SCAN": 3.24}, "its_width_at_0_K_eV": {"HSE06": 0.66, "DD-r²SCAN": 0.7, "HISS": 0.73, "r²SCAN": 0.62}, "doubts_on_the_cross_section": "In HSE06 the capture releases over three times its relaxation energy, where one vibration gives far too little, and other routes usually take over. An attractive centre often captures much faster through its hydrogen-like states.", "direct_multiphonon_cross_section_at_300_K_cm²": {"HSE06": "under 1e-24", "DD-r²SCAN": "under 1e-24", "HISS": "under 1e-24", "r²SCAN": "under 1e-24"}, "in_HSE06": {"coupling_eV_per_u½Å": 0.22, "coupling_taken_at": "H_i–H_i(-1)", "Sommerfeld_factor_at_300_K": 15.0}}, "agreement_between_methods": {"the_level_lies": {"in the gap's upper half": "HSE06, DD-r²SCAN and HISS", "outside the gap": "r²SCAN"}, "the_lower_barrier_on_the_curves_is": {"the electron's": "HSE06, HISS and r²SCAN"}, "the_electron's_capture_is": {"not inverted": "HSE06, DD-r²SCAN, HISS and r²SCAN"}, "the_hole's_capture_is": {"inverted": "HSE06, DD-r²SCAN, HISS and r²SCAN"}, "range_of_λ_among_the_hybrids_as_percent_of_its_mean": 3}, "atoms_in_HSE06": {"orbital_that_takes_the_carrier": "By Löwdin's projections at x = 0.5 and one k-point, which can make like atoms differ, it has 26% on Hf3 (mostly d), 11% on Hf1 (mostly d), 7% on Hf5 (mostly d) and 6% on Hf2 (mostly d), and 7% on the half of the atoms that is furthest from the defect.", "bonds_and_near_distances_that_change_most_Å_from_0_to_-1": ["Hf2–H2 2.478 → 3.116", "Hf3–H2 2.643 → 2.042", "Hf1–H2 2.032 → 2.485", "Hf3–H1 2.730 → 2.482", "H1–H2 0.743 → 0.842", "Hf3–O8 2.137 → 2.208"], "columns": "atom | place at x = 0, in Å from the defect's middle | move to x = 1, in Å | moments at x = 0 and 1, in μB | Bader charges likewise", "nearest_atoms": ["H1 | 0.10 -0.35 0.04 | -0.26 0.42 -0.07 | 0.00 0.10 | 0.03 -0.15", "H2 | -0.10 0.35 -0.04 | -0.86 -0.28 -0.20 | 0.00 0.10 | -0.04 -0.15", "O1 | -0.01 1.94 -1.03 | 0.04 0.05 -0.03 | 0.00 0.01 | -1.36 -1.36", "O2 | -1.08 -1.71 0.71 | -0.06 -0.14 0.08 | 0.00 0.01 | -1.36 -1.36", "O3 | 1.82 -1.24 -0.27 | 0.00 0.00 0.01 | 0.00 0.03 | -1.40 -1.41", "O4 | -0.58 1.05 1.75 | 0.02 0.02 0.03 | 0.00 0.01 | -1.36 -1.36", "Hf1 | 1.10 0.28 -1.68 | -0.02 -0.01 0.04 | 0.00 0.20 | 2.75 2.65", "O5 | -0.61 -0.85 -1.99 | 0.06 -0.09 -0.07 | 0.00 0.01 | -1.36 -1.36", "Hf2 | 0.67 2.49 0.95 | 0.00 -0.04 -0.03 | 0.00 0.04 | 2.77 2.75", "O6 | 2.23 1.32 -0.02 | 0.05 0.02 0.00 | 0.00 0.02 | -1.41 -1.42", "Hf3 | -2.24 -0.15 1.43 | 0.05 0.02 -0.05 | 0.00 0.20 | 2.77 2.65", "Hf4 | 0.68 -2.77 0.96 | -0.02 0.02 0.00 | 0.00 0.02 | 2.76 2.76", "O7 | 1.31 -1.25 2.34 | 0.00 0.00 0.02 | 0.00 0.00 | -1.41 -1.42", "Hf5 | -1.79 -2.32 -1.21 | 0.01 0.01 0.02 | 0.00 0.04 | 2.77 2.75", "O8 | -3.79 -1.27 2.38 | -0.01 0.00 0.00 | 0.00 0.01 | -1.41 -1.41"]}, "curves_in_HSE06": {"columns": "x | Q in u½Å | the cell's energy in eV above its own minimum, of H_i–H_i(0) | of H_i–H_i(-1). Brackets mark a point that the curve leaves out, as one charge's electrons are changing their state there or before it, and a dash one that wasn't obtained.", "points": ["-0.73 | -1.66 | 2.531 | (2.793)", "-0.51 | -1.15 | 1.355 | (1.626)", "-0.32 | -0.73 | 0.587 | (0.864)", "-0.17 | -0.39 | 0.173 | (0.453)", "0.00 | 0.00 | 0.000 | (0.279)", "0.12 | 0.28 | 0.079 | (0.352)", "0.25 | 0.57 | 0.264 | (0.517)", "0.38 | 0.85 | 0.454 | (0.634)", "0.50 | 1.14 | 0.576 | 0.591", "0.62 | 1.42 | 0.643 | 0.415", "0.75 | 1.71 | 0.735 | 0.206", "0.88 | 1.99 | 0.929 | 0.053", "1.00 | 2.28 | 1.255 | 0.000", "1.20 | 2.74 | 2.013 | 0.122", "1.46 | 3.33 | 3.176 | 0.533", "1.79 | 4.06 | 4.605 | 1.282", "2.11 | 4.80 | (5.928) | 2.279"]}, "host_crystal": {"primitive_cell_Å": ["5.1136 0.0000 -0.0068", "0.0000 5.1816 0.0000", "-0.8647 0.0000 5.2237"], "supercell_matrix": [[-1, 2, -1], [1, 2, 1], [2, -1, -1]], "nearest_image_Å": 12.4, "means_over_directions_in_r²SCAN": {"optical_permittivity": 4.55, "static_permittivity": 17.6, "mean_longitudinal_optical_phonon_meV": 83}, "masses_of_one_band_and_valley_in_HSE06": {"electron": {"density_of_states": 1.6, "harmonic_mean": 1.3}, "hole": {"density_of_states": 3.1, "harmonic_mean": 2.7}}}, "notes_on_the_results": {"notes_with_values_in_HSE06_unless_they_name_another_method": ["H_i–H_i(-1) is never the lowest charge (a negative U), by at least 0.93 eV: 0 and -2 are equal at 4.64 eV from the valence band's edge.", "In HSE06, DD-r²SCAN and HISS the carrier moves to other atoms on the way to the valence band, and the curves follow it. Its first orbital might give a lower barrier.", "In HSE06, DD-r²SCAN, HISS and r²SCAN an atom moves by over 0.6 Å, so one straight vibration describes the change only roughly.", "In r²SCAN the level lies outside the gap, so one of the two charges would give up its carrier to a band."]}, "run_times": ["HSE06 relaxation and search for lower electronic states in our DFT code, 3 runs (146 atoms): 28 to 36 s each on one H200.", "HSE06 in our DFT code: both charges' relaxations, the points of both curves, and the searches for lower electronic states (146 atoms): 249 s on one H200.", "HSE06 relaxation of the perfect supercell, and band edges in the primitive cell, in our DFT code (144 atoms): 19 s on one H200.", "HSE06 electron–phonon couplings with the band edges in our DFT code (146 atoms): 105 s on one H200.", "DD-r²SCAN in our DFT code: both charges' relaxations, the points of both curves, and the searches for lower electronic states (146 atoms): 358 s on one H200.", "DD-r²SCAN relaxation of the perfect supercell, and band edges in the primitive cell, in our DFT code (144 atoms): 17 s on one H200.", "HISS in our DFT code: both charges' relaxations, the points of both curves, and the searches for lower electronic states (146 atoms): 308 s on one H200.", "HISS relaxation of the perfect supercell, and band edges in the primitive cell, in our DFT code (144 atoms): 49 s on one H200.", "r²SCAN in our DFT code: both charges' relaxations, the points of both curves, and the searches for lower electronic states (146 atoms): 1,723 s on 32 vCPUs (Intel Xeon).", "r²SCAN relaxation of the perfect supercell, and band edges in the primitive cell, in our DFT code (144 atoms): 20 s on 32 vCPUs (AMD EPYC)."]}